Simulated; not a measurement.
{"formula": "Mg3In5Ga3", "space_group": "P-62m", "property": "relaxed structure and formation energy", "method": {"name": "r²SCAN", "program": "dft", "known_error": "On alloys and other crystals with few anions or none in our tests, it missed measured formation enthalpies by 0.05 eV per atom and volumes by 1.5% on average. Its competing phases and elements may have used any of our builds. Put on one zero, their energies agreed within 0.13 meV per atom in nine of ten, but about one magnetic run in fifty ended in another state."}, "notes": ["A learned potential took the relaxation's first steps, and DFT finished it. No distortion of lower symmetry was looked for, except any that an order of spins or orbitals brings, so the crystal may be unstable against one.", "The hull is built from a list of measured and predicted phases of these elements, in the same method. Most of those were relaxed by a learned potential and then loosely by DFT, which in a few left the potential's cell as it was.", "The states at the Fermi level are averaged over about 0.1 eV.", "A label such as In1 counts that element's sites, in the structure's order.", "The formation energy is relative to hcp Mg, tetragonal In and α-Ga.", "Our list of phases has no other structure of this formula, so none was compared."], "structure": {"cell": {"a": 9.763, "c": 3.069}, "sites": [["Mg", "3f", 0.3932, 0, 0], ["In", "2d", "1/3", "2/3", 0.5], ["In", "3g", 0.6602, 0, 0.5], ["Ga", "3g", 0.1561, 0, 0.5]], "relaxed_in": "r²SCAN", "before_relaxation": {"source": "a calculated one from the Alexandria database", "space_group": "P-62m", "cell": {"a": 9.673, "c": 3.253}, "sites": [["Mg", "3f", 0.3906, 0, 0], ["In", "2d", "1/3", "2/3", 0.5], ["In", "3g", 0.658, 0, 0.5], ["Ga", "3g", 0.158, 0, 0.5]]}}, "values": {"formation_energy_eV_per_atom": -0.006, "energy_above_hull_meV_per_atom": 112, "cohesive_energy_eV_per_atom": 2.34, "band_gap_eV": 0.0, "states_at_fermi_level_per_eV_per_atom": 0.39, "unenhanced_sommerfeld_coefficient_mJ_per_K2_per_mol_of_atoms": 0.91, "density_g_per_cm3": 5.61, "volume_Å3_per_atom": 23.03, "magnetic_order": "none", "dimensions_of_bonding": 3, "is_polar": false, "nearest_neighbours_Å": {"Ga–Ga": 2.64, "Mg–Ga": 2.78, "In–Ga": 2.88, "In–In": 3.07}, "neighbours": {"Mg": "2 Ga at 2.78 Å, 6 In (2 at 3.02 and 4 at 3.37 Å) and 2 Mg at 3.07 Å", "In1": "5 In (2 at 3.07 and 3 at 3.22 Å) and 6 Mg at 3.37 Å", "In2": "2 Ga at 2.88 Å, 2 Mg at 3.02 Å and 4 In (2 at 3.07 and 2 at 3.22 Å)", "Ga": "4 Ga (2 at 2.64 and 2 at 3.07 Å), 2 Mg at 2.78 Å and 2 In at 2.88 Å"}, "lowest_mixture_of_other_formulas": [{"formula": "MgInGa", "space_group": "F-43m", "share_of_atoms": 0.818, "formation_energy_eV_per_atom": -0.144, "structure_is_from": "Alexandria"}, {"formula": "In", "share_of_atoms": 0.182}], "energy_above_that_mixture_meV_per_atom": 112}, "notes_on_the_results": {"notes": ["No moments survive from a start with parallel spins."]}, "run_times": {"relaxation_and_ground_state": ["The learned potential PET-MAD, first guess at the structure, which DFT may not use (11 atoms): 12 s on 4 vCPUs (AMD EPYC).", "r²SCAN single point, 4 runs (11 atoms): from 12 s (192 k-points, light settings) to 37 s (400 k-points) on 4 vCPUs, summing to 1.7 min.", "r²SCAN relaxation, 2 runs (11 atoms): 25 s (192 k-points, 8 steps) and 30 s (400 k-points, 5 steps) on 16 vCPUs (Intel Xeon).", "r²SCAN single point with band energies (11 atoms, 208 k-points, bands at 112 k-points): 14 s on 16 vCPUs (Intel Xeon).", "Together these used 26 vCPU-minutes."]}}